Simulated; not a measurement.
{"formula": "Hf3TiN4", "space_group": "R-3m", "property": "Raman spectrum", "method": {"name": "harmonic modes at Γ, from force constants by perturbation theory in r²SCAN", "program": "The DFT code, with our own scripts for the modes and their symmetries", "known_error": "In our tests on 8 metals, half of 23 measured Raman lines were met within 2.1%, but three were 13 to 15% off."}, "notes": ["Only a few kinds of bond are examined in naming a mode's motion, so it may also stretch others.", "The lines' areas aren't calculated.", "The k-points can move a metal's low modes far: in our tests a denser mesh raised one by half in one metal, and made a large imaginary one real in another.", "The values leave out spin–orbit coupling."], "caution": "Some of these results are doubtful; see the notes after them.", "values": {"lines_allowed_by_symmetry": 6, "strongest_line_cm-1": null, "strongest_line_percent_of_area": null, "strongest_line_efficiency_1e-9_per_cm_per_sr": null, "total_efficiency_1e-9_per_cm_per_sr": null, "lines": [{"frequency_cm-1": 94, "symmetry": "Eg", "kinetic_energy_and_motion": "Hf 97%"}, {"frequency_cm-1": 151, "symmetry": "A1g", "kinetic_energy_and_motion": "Hf 98%"}, {"frequency_cm-1": 504, "symmetry": "A1g", "kinetic_energy_and_motion": "N 98%; stretches Hf–N"}, {"frequency_cm-1": 506, "symmetry": "Eg", "kinetic_energy_and_motion": "N 97%; stretches Hf–N"}, {"frequency_cm-1": 532, "symmetry": "Eg", "kinetic_energy_and_motion": "N 100%; stretches Hf–N"}, {"frequency_cm-1": 536, "symmetry": "A1g", "kinetic_energy_and_motion": "N 100%; stretches Hf–N"}], "optical_modes_by_where_symmetry_allows_them": {"Raman": "3A1g + 3Eg", "infrared": "4A2u + 4Eu"}}, "structure": {"cell": {"a": 3.161, "c": 30.784}, "sites": [["Hf", "3a", 0, 0, 0], ["Hf", "6c", 0, 0, 0.2471], ["Ti", "3b", 0, 0, 0.5], ["N", "6c", 0, 0, 0.1274], ["N", "6c", 0, 0, 0.3764]], "relaxed_in": "r²SCAN", "starting_structure": "a calculated one from the Alexandria database"}, "ground_state": {"method": "r²SCAN", "program": "dft", "energy_above_hull_meV_per_atom": 43, "magnetic_order": "none"}, "notes_on_the_results": {"notes": ["In r²SCAN the crystal has no gap, so any laser would be in resonance.", "A separate calculation of its harmonic spectrum, by frozen waves, found no imaginary mode at its own wavevectors."]}, "run_times": {"this_property": ["r²SCAN DFPT Γ-point phonons with their ground state (8 atoms, 1,024 k-points): 15 min on 16 vCPUs (AMD EPYC)."]}}